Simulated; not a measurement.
{"material": "amorphous Si₅₁C₂₈N₁₅H₆ at 2.191 g/cm³", "nominal_atomic_percent": {"C": 28.0, "H": 6.0, "N": 15.0, "Si": 51.0}, "how_its_cells_were_made": "Learned potentials (NEPs) cooled 6 melts of about 105 atoms (starting temperature 3100 to 3900 K) at 8.4 to 120 K/ps, at the stated density. Of several coolings of each, the amorphous one of lowest energy was annealed by the learned potential PET-MAD. The amorphous ones were 5 from the NEP fitted to PBEsol. VASP, in r²SCAN+rVV10 without spin, then relaxed each glass's atoms at 0 K. Springs hindered gas molecules from forming while it was hot. The density is an input. So fast a quench leaves far more dangling bonds than a real film has, and the composition may really crystallise or unmix.", "remarks": ["Some of these results are doubtful; see the notes after them."], "cell": "Number 3 of 4. One cell's values scatter about the glass's.", "atoms_in_the_cell": {"C": 29, "H": 6, "N": 16, "Si": 53}, "structure": {"method": "A learned potential's quench, last relaxed in r²SCAN+rVV10 by our DFT code.", "cubic_cell_side_angstrom": 11.614, "positions_angstrom": {"C": [[3.99, 8.38, 4.83], [7.67, 9.56, 6.22], [4.85, 9.16, 10.22], [8.95, 8.46, 1.45], [5.16, 5.96, 9.46], [3.58, 5.36, 0.59], [7.52, 10.88, 9.6], [6.57, 0.94, 7.06], [5.89, 7.25, 6.45], [3.59, 8.35, 1.53], [6.19, 7.02, 0.65], [7.64, 7.92, 9.21], [3.57, 11.28, 0.3], [2.07, 10.37, 2.98], [4.64, 6.06, 3.48], [10.14, 9.49, 7.8], [2.34, 1.49, 2.69], [0.24, 7.29, 8.41], [6.32, 10.02, 1.1], [3.34, 7.75, 7.91], [0.41, 8.42, 1.18], [3.19, 5.5, 6.39], [2.35, 4.84, 9.33], [10.39, 9.62, 10.44], [1.74, 9.94, 9.63], [0.53, 11.52, 0.55], [6.32, 1.06, 0.57], [7.88, 11.01, 3.38], [10.01, 6.73, 11.09]], "H": [[11.25, 7.9, 5.75], [6.62, 4.24, 3.87], [2.04, 2.95, 6.09], [10.31, 0.81, 10.27], [2.0, 2.04, 9.18], [9.25, 8.83, 4.23]], "N": [[5.02, 0.62, 9.44], [9.07, 6.85, 6.93], [5.11, 10.05, 7.5], [1.84, 7.3, 3.67], [6.8, 8.21, 3.49], [4.05, 2.84, 7.76], [3.92, 2.65, 10.89], [4.73, 0.42, 3.0], [4.89, 3.17, 2.17], [6.07, 4.05, 0.07], [6.58, 3.19, 8.79], [7.78, 5.21, 10.54], [10.71, 10.56, 2.76], [4.19, 3.2, 4.64], [9.0, 11.26, 0.63], [2.67, 7.44, 10.55]], "Si": [[7.86, 9.35, 4.34], [11.1, 6.02, 9.67], [3.14, 8.71, 9.48], [6.0, 7.59, 10.25], [9.51, 6.43, 1.41], [9.15, 10.27, 2.1], [10.46, 11.32, 11.25], [0.07, 9.22, 9.08], [3.99, 2.06, 3.27], [8.16, 0.63, 8.23], [8.11, 3.13, 7.8], [3.16, 6.59, 4.67], [4.59, 9.65, 0.42], [4.67, 1.03, 11.11], [8.66, 6.45, 9.82], [5.59, 10.56, 9.2], [7.36, 2.14, 5.68], [10.56, 7.79, 7.06], [1.68, 5.37, 0.92], [9.22, 10.7, 6.68], [3.46, 5.89, 10.38], [6.35, 4.48, 9.92], [4.42, 3.76, 0.55], [0.65, 6.83, 2.39], [5.17, 4.29, 3.62], [7.4, 11.24, 11.53], [5.46, 1.9, 8.24], [0.84, 4.39, 10.55], [4.53, 6.69, 1.59], [2.88, 8.75, 3.31], [7.28, 5.46, 0.57], [7.08, 8.37, 1.65], [4.64, 6.35, 7.59], [10.94, 0.5, 3.53], [5.59, 7.43, 4.47], [8.82, 9.47, 9.33], [0.68, 1.51, 1.76], [3.04, 3.1, 9.24], [9.43, 5.31, 7.92], [0.56, 10.13, 1.9], [6.27, 11.51, 2.28], [7.56, 7.79, 7.2], [6.85, 2.73, 1.23], [3.25, 11.56, 2.13], [2.04, 7.74, 0.52], [1.91, 10.98, 11.05], [6.4, 10.79, 6.69], [3.39, 3.56, 6.21], [8.89, 0.5, 4.69], [10.36, 8.38, 0.17], [1.62, 0.29, 4.1], [4.43, 8.62, 6.66], [2.04, 6.35, 7.9]]}}, "density": {"method": "It's an input.", "g_per_cm3": 2.19}, "pressure": {"method": "The static pressure at that density, in r²SCAN+rVV10 by our DFT code.", "known_error": "It was within 1.5 GPa of VASP's in 19 films. It depends on the quench, and isn't a prediction of a deposited film's stress.", "gpa": -7.8}, "thermal_conductivity": {"method": "Calculated by the harmonic theory of Allen and Feldman, in r²SCAN+rVV10 without spin, by our plane-wave PAW DFT code. That relaxed the cell's atoms again at its volume, to 0.003 eV/Å, and found its force constants by perturbation theory, at 500 eV and the k-point (¼, ¼, ¼). They were interpolated to 4×4×4 wavevectors, with the long-ranged forces of the Born charges. A mode's diffusivity sums its couplings to the others by the heat flux, and we gave that sum's delta function a Gaussian's standard deviation of 1.6 meV, which is four spacings of the lower half of the modes. The modes have Bose–Einstein statistics, and the structure is frozen at every temperature. Anharmonicity, the long free paths of sound waves, any electrons' heat and a film's interfaces are left out.", "known_error": "It failed its check, and can read far too low. For 17 films of silicon nitride, silicon and carbon at room temperature, it gave a median 0.7 of the measured value, and 0.4 to 1.0 for eight in ten. It told them apart no better than one constant does. Hydrogenated silicon came out at a third of the measured value, and a bulk diamond-like carbon at under a tenth. Three carbon films read 0.8 to 1.5 at room temperature, and 0.4 to 0.9 at 100 K.", "cautions": ["Some of these results are doubtful; see the notes after them."], "at_300_k_w_per_m_k": 0.777, "along_x_y_and_z_at_300_k_w_per_m_k": [0.79, 0.762, 0.78], "by_temperature_w_per_m_k": {"100 K": 0.324, "150 K": 0.5, "200 K": 0.625, "250 K": 0.713, "300 K": 0.777, "400 K": 0.858, "500 K": 0.905, "600 K": 0.933}, "notes_on_the_results": {"cautions": ["In this cell, halving or doubling the Gaussian changes the value at 100 K by 14%."]}}, "dielectric_response": {"method": "Perturbation theory in r²SCAN+rVV10 by our DFT code, on a shifted 2×2×2 mesh, with the ions' part from the harmonic modes at Γ. One soft mode can dominate that part in a cell.", "known_error": "These weren't checked against measurements, and defect levels in a quenched cell's gap can inflate them. In 16 cells the electronic constant was a median 7% above that of a method in VASP, and the static one 11%.", "electronic_dielectric_constant": 6.87, "static_dielectric_constant": 10.6, "mean_born_charges_e": {"C": -2.52, "H": -0.52, "N": -2.82, "Si": 2.29}}, "notes_on_the_results": {"remarks": ["1 of the 6 melts ended with crystallites or stacked layers, and is left out.", "At this density 1 of the 6 melts ended with a large hole, or with no network that runs through the cell in all three directions, and is left out.", "The cells that count have small voids, as 3% of their volume lies over 2.5 Å from any atom."]}, "run_times": ["r²SCAN+rVV10 relaxation, perturbation theory with a field and Allen–Feldman sums in our DFT code (104 atoms): 803 s on 16 vCPUs (AMD EPYC)."]}